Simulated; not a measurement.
{"formula": "Ba3MoO6", "space_group": "P2_1/c", "property": "spin–orbit splittings at the band edges", "method": {"name": "r²SCAN with spin–orbit coupling", "program": "dft", "known_error": "In our tests on 11 semiconductors with no atom heavier than tellurium, r²SCAN's split-off energies were typically 5% under the measured ones (in Carrier and Wei, arXiv:cond-mat/0403409), while its gaps are usually too narrow, and its spin splittings have had only one test against measurement (Sakano et al., arXiv:1205.3005)."}, "notes": ["The bands, and so the gap, were made self-consistent with spin–orbit coupling, with no atom moved.", "The crystal has an inversion, which with time reversal keeps every level twofold, so no band's spins are split.", "Coordinates of k are in the reciprocal axes of the conventional cell.", "The remaining notes are on the crystal's structure and ground state.", "The gap in r²SCAN is typically 20 to 30% too narrow, by our tests."], "structure": {"cell": {"a": 6.138, "b": 6.291, "c": 10.621, "beta": 124.56}, "sites": [["Ba", "2a", 0, 0, 0], ["Ba", "4e", 0.259, 0.0399, 0.7477], ["Mo", "2d", 0.5, 0, 0.5], ["O", "4e", 0.2007, 0.0384, 0.2911], ["O", "4e", 0.2896, 0.6749, 0.0413], ["O", "4e", 0.3901, 0.251, 0.0583]], "relaxed_in": "r²SCAN", "starting_structure": "a calculated one from the Alexandria database"}, "values": {"r²SCAN_gap_without_the_coupling_eV": 2.56, "r²SCAN_gap_with_the_coupling_eV": 2.56, "valence_top_at": "zone-boundary point k = (0, 0.5, 0.5)", "conduction_bottom_at": "Γ", "valence_spin_splitting_meV": 0, "valence_spin_splitting_coefficient_α_eV_Å": 0, "conduction_spin_splitting_meV": 0, "conduction_spin_splitting_coefficient_α_eV_Å": 0}, "ground_state": {"method": "r²SCAN", "program": "dft", "energy_above_hull_meV_per_atom": 23, "magnetic_order": "none"}, "notes_on_the_results": {"notes": ["Without the coupling, neither edge is a threefold level that lies clear of the other bands, so no split-off energy is given."]}, "run_times": {"this_property": ["r²SCAN+SOC single point with band energies (20 atoms, 36 k-points, with a search for the band edges over many further k-points): 19 s on 16 vCPUs (AMD EPYC)."]}}